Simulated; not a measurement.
{"formula": "Na2Sc2ZrS6", "space_group": "C2/m", "property": "band gap", "method": {"name": "HSE06, without phonons or spin–orbit coupling, but for the values that name the coupling", "program": "dft", "known_error": "In our tests on 150 semiconductors to which it gave 1 to 4 eV, HSE06 missed the measured gap by 0.3 eV on average, and was up to about 1 eV too narrow in ionic ones."}, "notes": ["HSE06's band edges were sought on its k-mesh, at points where the ground state's bands lie at or near their edges, and where its own levels pointed to a narrower gap. So a place that symmetry doesn't fix is usually taken from those bands, and is only rough.", "Coordinates of k are in the reciprocal axes of the conventional cell."], "structure": {"cell": {"a": 6.465, "b": 11.169, "c": 7.019, "beta": 107.92}, "sites": [["Na", "4g", 0, 0.1677, 0], ["Sc", "4h", 0, 0.3335, 0.5], ["Zr", "2c", 0, 0, 0.5], ["S", "4i", 0.2586, 0, 0.2858], ["S", "8j", 0.2366, 0.1662, 0.7144]], "relaxed_in": "r²SCAN", "starting_structure": "a calculated one from the Alexandria database"}, "values": {"band_gap_eV": 2.4, "gap_type": "indirect", "valence_top_at": "Γ", "conduction_bottom_at": "zone-boundary point k = (0.5, 0.5, −0.5)", "least_direct_gap_eV": 2.97, "least_direct_gap_at": "near k = (0, 0.87, 0)", "band_gap_with_spin_orbit_eV": 2.37}, "ground_state": {"method": "r²SCAN", "program": "dft", "energy_above_hull_meV_per_atom": 0, "band_gap_eV": 1.81, "magnetic_order": "none"}, "notes_on_the_results": {"notes": ["The gap with spin–orbit coupling is HSE06's, less the 0.03 eV that the coupling takes from the gap in r²SCAN on this structure."]}, "run_times": {"this_property": ["HSE06 single point with band energies (11 atoms, 36 k-points, bands at 5 k-points): 9 s on 16 vCPUs (AMD EPYC).", "r²SCAN+SOC single point with band energies (11 atoms, 36 k-points, with a search for the band edges over many further k-points): 8 s on 16 vCPUs (AMD EPYC).", "Together these used 4.5 vCPU-minutes.", "Of these, the runs added for a study of the band edges with spin–orbit coupling (methods run: r²SCAN+SOC) used 2.1 vCPU-minutes.", "A calculation may also rest on runs that weren't added for it."]}}